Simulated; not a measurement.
{"formula": "CuMnIrO6", "space_group": "P-1", "property": "electric field gradients and quadrupole couplings", "method": {"name": "r²SCAN+U (U = 3 eV on Cu and 1.7 eV on Mn)", "program": "dft", "known_error": "These runs use the DFT code's usual PAW data, as the ground state did."}, "notes": ["The gradients are for atoms at rest. Vzz is the tensor's principal value of largest size. A coupling is the size of eQVzz/h, for the isotope's tabulated quadrupole moment Q (Stone, IAEA, INDC(NDS)-0833, 2021). A site's number counts its element's sites in the structure's order.", "Spin–orbit coupling is left out, which can move the gradients at and beside Ir. In our tests it moved some heavy elements' by next to nothing, and Bi's in Bi₂Se₃ by over half.", "The gradients are those of the magnetic state, whose order, uneven filling of the orbitals or slight distortion can give a site a gradient or an asymmetry that the structure's symmetry forbids. Where it makes a site's atoms differ, the largest is given. An NQR line leaves out the hyperfine field of that order, which would split it.", "The gradient at Ir depends on how its open d shell is filled, which spin–orbit coupling, left out here, can change. In our tests on four salts of Fe with nearly degenerate d orbitals, the splittings were mostly 1.6 to 3 times too large.", "The remaining notes are on the crystal's structure and ground state.", "With spin–orbit coupling a gap in r²SCAN+U is usually too narrow, so it needn't be nearer the real one than the gap without.", "The magnetic orders were compared without spin–orbit coupling, which is strong on Ir, and can change which is lowest.", "r²SCAN+U can choose the wrong magnetic order, or give one to a crystal that really has none.", "Where Cu is beyond divalent, the gap and the moments can be false: r²SCAN with a U gave both to LaCuO₃, whose films are paramagnetic metals (Wang et al., arXiv:2504.07369, 2025).", "With a U, an order of the d orbitals can distort a crystal far more than it really does."], "caution": "The crystal's structure or ground state is in some doubt; see the notes after the results.", "values": {"sites": {"Cu1": {"Vzz_1e21_V_per_m2": -19.4, "asymmetry": 0.33, "isotope": "63Cu", "quadrupole_coupling_size_MHz": 103, "highest_NQR_line_MHz": 52.6}, "Cu2": {"Vzz_1e21_V_per_m2": -18.8, "asymmetry": 0.26, "isotope": "63Cu", "quadrupole_coupling_size_MHz": 99.9, "highest_NQR_line_MHz": 50.5}, "Mn": {"Vzz_1e21_V_per_m2": 1.66, "asymmetry": 0.56, "isotope": "55Mn", "quadrupole_coupling_size_MHz": 13.2, "highest_NQR_line_MHz": 3.77}, "Ir": {"Vzz_1e21_V_per_m2": 9.61, "asymmetry": 0.53, "Vzz_axis": "at 71° to its shortest bond (to O)", "isotope": "191Ir", "quadrupole_coupling_size_MHz": 190, "highest_NQR_line_MHz": 99.2}, "O1": {"Vzz_1e21_V_per_m2": -8.19, "asymmetry": 0.31, "isotope": "17O", "quadrupole_coupling_size_MHz": 5.07, "highest_NQR_line_MHz": 1.49}, "O2": {"Vzz_1e21_V_per_m2": -8.75, "asymmetry": 0.47, "isotope": "17O", "quadrupole_coupling_size_MHz": 5.42, "highest_NQR_line_MHz": 1.56}, "O3": {"Vzz_1e21_V_per_m2": -7.75, "asymmetry": 0.55, "isotope": "17O", "quadrupole_coupling_size_MHz": 4.8, "highest_NQR_line_MHz": 1.37}, "O4": {"Vzz_1e21_V_per_m2": -7.12, "asymmetry": 0.33, "isotope": "17O", "quadrupole_coupling_size_MHz": 4.41, "highest_NQR_line_MHz": 1.3}, "O5": {"Vzz_1e21_V_per_m2": -4.38, "asymmetry": 0.76, "isotope": "17O", "quadrupole_coupling_size_MHz": 2.71, "highest_NQR_line_MHz": 0.745}, "O6": {"Vzz_1e21_V_per_m2": -4.51, "asymmetry": 0.73, "isotope": "17O", "quadrupole_coupling_size_MHz": 2.79, "highest_NQR_line_MHz": 0.771}}}, "structure": {"cell": {"a": 4.903, "b": 4.91, "c": 8.828, "alpha": 93.15, "beta": 92.55, "gamma": 117.65}, "sites": [["Cu", "1a", 0, 0, 0], ["Cu", "1b", 0, 0, 0.5], ["Mn", "2i", 0.3292, 0.6697, 0.2497], ["Ir", "2i", 0.3345, 0.6673, 0.7489], ["O", "2i", 0.008, 0.6605, 0.8678], ["O", "2i", 0.0152, 0.6649, 0.3708], ["O", "2i", 0.3327, 0.9812, 0.1318], ["O", "2i", 0.3412, 0.9929, 0.6327], ["O", "2i", 0.3719, 0.382, 0.3656], ["O", "2i", 0.3826, 0.3773, 0.8652]], "relaxed_in": "r²SCAN+U (U = 3 eV on Cu and 1.7 eV on Mn)", "starting_structure": "a calculated one from the Alexandria database"}, "ground_state": {"method": "r²SCAN+U", "program": "dft", "energy_above_hull_meV_per_atom": 65, "magnetic_order": "antiferromagnetic"}, "notes_on_the_results": {"notes": ["By Löwdin's projections in the DFT code, Ir's d orbitals hold 6.60 electrons, and dxy + dx²−y² − (dxz + dyz)/2 − dz² is −0.04, with z along the axis of Vzz. These counts move charge from anions to cations, so they compare only between sites with like neighbours, and to about 0.03 electron. A positive imbalance makes Vzz more positive, but uneven p orbitals, which aren't counted, often outweigh it.", "The gradient at Ir is less sure than the known error says.", "The remaining notes are on the crystal's structure and ground state.", "The crystal's structure is within 0.1 Å of space group C2/c.", "The crystal's relaxation began in space group P-31c with 18 atoms in the primitive cell, and didn't keep that symmetry.", "The electrons with a U may settle in several states, and this is the lowest that a search found in this cell.", "The ground state's band edges weren't searched for again with spin–orbit coupling, so its gap with that may be too wide.", "The crystal has moments on Ir, which has no U, and in our tests on such compounds the gap in r²SCAN+U was typically a third of HSE06's."]}, "run_times": {"this_property": ["r²SCAN+U single point with electric field gradients (36 atoms, 240 k-points, spin-polarised): 2.4 min on 16 vCPUs (Intel Xeon).", "r²SCAN+U single point (36 atoms, 240 k-points, spin-polarised): 2.9 min on 16 vCPUs (AMD EPYC).", "Together these used 83 vCPU-minutes."]}}